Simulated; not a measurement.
{"material": "Zn(0001) on MgTiO₃(10−14) (ilmenite structure)", "family": "metal films on oxides and halides", "design": {"metal": "Zn(0001)", "substrate": "MgTiO3(10-14)"}, "interface": "Zn(0001) on MgTiO₃(10−14) (ilmenite structure)", "metal_structure": "hcp", "model": "A clean film on a clean face, at 0 K. It is strained to a common cell with at least six of its atoms to a layer, and never to a smaller one or a multiple of that, even where the two lattices match, so it usually meets the face at many different sites. The work of adhesion is the work to part them, or twice the metal's surface energy if that is less. The contact angle follows from it by the Young–Dupré equation.", "method": "r²SCAN+rVV10 with PAW at 450 eV, in the DFT code. The learned potential PET-MAD searched for the face's reconstruction and the film's placing, and DFT relaxed the lowest that it found, with the ceramic's lower half held and the film's outer layers rigid. There is no dipole correction. Each material's crystal and surface energy, and an insulator's band edges, were calculated once beforehand, and aren't among this design's timed runs.", "check_against_measurements": {"summary": "The work of adhesion was compared with published wetting, mostly read at second hand (Harding 1970, Ogino 1973, Li 1992, Gladkikh 2015, and others). Nearly all is of liquid drops, whose works were divided by 0.78, the median ratio of the liquids' measured tensions to the calculated surface energies. On 46 pairs, changes were 0.73 J/m² off, against 0.84 for predicting none, but changes of substrate alone were no better than predicting none, and Fe, Co and Ni on silica came out about 1 J/m² too low. So the least change is supported only for a change of metal. A single contact angle, fitted to all pairs, does better, at 0.60. Pairs that reacted in the laboratory were left out, though some are allowed here, such as Ti on MgO. The angle was not scored, and the height and the barrier are unchecked. Three pairs that were found later, on Y₂O₃ and BaTiO₃, were missed by 0.4 to 0.6 J/m², and leave those figures nearly as they are. Only 16 of the listed crystals were compared, so the rest are unchecked, as are films of Sb, Bi and compounds.", "properties": {"work of adhesion": {"bar": "missed, with an error in a change of 0.73 J/m² where at most 0.45 was allowed, and 73% of signs right where 80% were needed", "least_change_taken_as_resolved": "0.8 J/m²"}}, "failed": {"a work of adhesion's change between two substrates": "an error in a change of 0.68 J/m², against a bar of 0.45 and 0.60 for predicting no change"}}, "warnings": ["A barrier below about 1 eV may be no barrier at all, since r²SCAN's Fermi level stops near its own conduction edge, which lies up to 0.8 eV below HSE06's.", "There is no Hubbard U, and no spin unless the metal is a magnet, so electrons that pass to the oxide's cations are poorly described."], "work_of_adhesion_J_per_m2": 0.56, "work_to_part_J_per_m2": 0.56, "work_to_part_before_sides_relax_J_per_m2": 0.73, "work_to_part_by_PET_MAD_J_per_m2": 0.35, "given_back_as_sides_relax_J_per_m2": {"film": 0.09, "ceramic": 0.08}, "contact_angle_degrees": 92, "metal_surface_energy_J_per_m2": 0.58, "ceramic_surface_energy_mean_of_both_faces_J_per_m2": 1.35, "first_layer_above_highest_ceramic_atom_angstrom": 2.1, "first_layer_to_nearest_ceramic_atom": {"Zn–O": {"least_angstrom": 2.06, "mean_angstrom": 2.94, "film_atoms": 19, "film_atoms_near_the_least": 5, "near_means_within_angstrom": 0.35}, "Zn–Mg": {"least_angstrom": 3.0, "mean_angstrom": 3.81, "film_atoms": 19, "film_atoms_near_the_least": 3, "near_means_within_angstrom": 0.35}, "Zn–Ti": {"least_angstrom": 3.12, "mean_angstrom": 3.85, "film_atoms": 19, "film_atoms_near_the_least": 5, "near_means_within_angstrom": 0.35}}, "in_the_top_angstrom_of_a_cell_of_the_bare_face": "3 O and 1 Ti", "area_angstrom2": 112.4, "film_principal_strains": [0.0535, -0.0537], "angle_as_laid_between_film_shortest_in_plane_bond_and_face_shortest_repeat_degrees": 8.4, "k_mesh": [3, 2, 1], "electron_barrier_with_HSE06_edges_eV": 0.9, "ceramic_HSE06_gap_on_its_mesh_eV": 5.34, "barrier_range_over_the_middle_atoms_eV": 0.16, "barrier_definition": "The bulk's HSE06 conduction edge, lined up on the electrostatic potential at the slab's middle atoms, less the slab's r²SCAN+rVV10 Fermi level. The range is the span of those atoms' line-ups. That span is between single sites of a thin, relaxed slab, and isn't the mean's error. In 173 test designs the innermost atoms alone moved the mean by at most about 0.25 eV.", "bulk_HSE06_and_r2SCAN_edges_seconds_on_16_CPUs": 20, "crystals": ["MgTiO₃ is indexed in R-3, with a = 5.043 Å, c = 13.833 Å, as DFT relaxed it. It started from the Crystallography Open Database's entry 9003758, which PET-MAD relaxed first."], "structure_relaxed_by_PET_MAD": {"cell_angstrom": [[-3.312, 8.345, 0.0], [-11.811, -4.172, 0.0], [0.0, 0.0, 31.014]], "elements": ["O", "O", "O", "O", "O", "O", "O", "O", "O", "Mg", "Mg", "Mg", "Ti", "Ti", "Ti", "Ti", "Ti", "Ti", "Mg", "Mg", "Mg", "O", "O", "O", "O", "O", "O", "O", "O", "O", "O", "O", "O", "O", "O", "O", "O", "O", "O", "Mg", "Mg", "Mg", "Ti", "Ti", "Ti", "Ti", "Ti", "Ti", "Mg", "Mg", "Mg", "O", "O", "O", "O", "O", "O", "O", "O", "O", "O", "O", "O", "O", "O", "O", "O", "O", "O", "Mg", "Mg", "Mg", "Ti", "Ti", "Ti", "Ti", "Ti", "Ti", "Mg", "Mg", "Mg", "O", "O", "O", "O", "O", "O", "O", "O", "O", "O", "O", "O", "O", "O", "O", "O", "O", "O", "Mg", "Mg", "Mg", "Ti", "Ti", "Ti", "Ti", "Ti", "Ti", "Mg", "Mg", "Mg", "O", "O", "O", "O", "O", "O", "O", "O", "O", "Zn", "Zn", "Zn", "Zn", "Zn", "Zn", "Zn", "Zn", "Zn", "Zn", "Zn", "Zn", "Zn", "Zn", "Zn", "Zn", "Zn", "Zn", "Zn", "Zn", "Zn", "Zn", "Zn", "Zn", "Zn", "Zn", "Zn", "Zn", "Zn", "Zn", "Zn", "Zn", "Zn", "Zn", "Zn", "Zn", "Zn", "Zn", "Zn", "Zn", "Zn", "Zn", "Zn", "Zn", "Zn", "Zn", "Zn", "Zn", "Zn", "Zn", "Zn", "Zn", "Zn", "Zn", "Zn", "Zn", "Zn", "Zn", "Zn", "Zn", "Zn", "Zn", "Zn", "Zn", "Zn", "Zn", "Zn", "Zn", "Zn", "Zn", "Zn", "Zn", "Zn", "Zn", "Zn", "Zn"], "positions_angstrom": [[-9.912, 2.451, 5.5], [-12.745, -1.721, 5.5], [-7.08, 6.624, 5.5], [-12.608, 3.218, 6.184], [-3.63, 3.218, 6.184], [-6.463, -0.955, 6.184], [-7.519, 4.124, 6.15], [-10.352, -0.049, 6.15], [-1.374, -0.049, 6.15], [-14.564, 3.898, 6.618], [-5.586, 3.898, 6.618], [-8.418, -0.275, 6.618], [-11.406, 1.843, 6.478], [-2.428, 1.843, 6.478], [-8.574, 6.015, 6.478], [-8.815, 3.041, 6.797], [-11.648, -1.131, 6.797], [-5.982, 7.214, 6.797], [-11.886, 4.89, 7.056], [-2.908, 4.89, 7.056], [-5.741, 0.718, 7.056], [-9.894, 4.713, 7.119], [-12.727, 0.54, 7.119], [-3.748, 0.54, 7.119], [-10.54, -2.712, 7.176], [-4.874, 5.633, 7.176], [-7.707, 1.461, 7.176], [-10.497, 2.239, 8.0], [-1.518, 2.239, 8.0], [-7.664, 6.412, 8.0], [-8.418, -1.578, 8.139], [-2.752, 6.767, 8.139], [-5.585, 2.595, 8.139], [-8.263, 3.43, 8.873], [-11.096, -0.743, 8.873], [-2.118, -0.743, 8.873], [-12.288, 4.28, 8.94], [-3.309, 4.28, 8.94], [-6.142, 0.107, 8.94], [-10.276, 3.95, 9.203], [-13.109, -0.222, 9.203], [-4.131, -0.222, 9.203], [-10.104, -2.263, 9.178], [-4.438, 6.082, 9.178], [-7.271, 1.909, 9.178], [-13.548, 3.1, 9.631], [-4.57, 3.1, 9.631], [-7.402, -1.072, 9.631], [-10.489, 1.04, 9.638], [-1.51, 1.04, 9.638], [-7.656, 5.212, 9.638], [-11.334, -3.472, 9.895], [-5.668, 4.873, 9.895], [-8.5, 0.7, 9.895], [-9.699, 5.748, 9.95], [-12.532, 1.576, 9.95], [-3.553, 1.576, 9.95], [-9.06, -1.806, 10.678], [-3.394, 6.539, 10.678], [-6.227, 2.367, 10.678], [-10.335, 2.782, 10.856], [-1.357, 2.782, 10.856], [-4.19, -1.39, 10.856], [-13.004, 3.561, 11.617], [-4.023, 3.562, 11.615], [-6.862, -0.611, 11.614], [-8.069, 4.452, 11.655], [-10.899, 0.275, 11.656], [-1.913, 0.277, 11.648], [-15.047, 4.108, 11.871], [-6.073, 4.116, 11.863], [-8.904, -0.057, 11.864], [-11.995, 2.039, 11.91], [-3.014, 2.042, 11.905], [-9.158, 6.217, 11.91], [-9.323, 3.263, 12.336], [-12.147, -0.922, 12.338], [-3.164, -0.91, 12.332], [-9.105, -2.977, 12.3], [-3.432, 5.367, 12.309], [-6.269, 1.196, 12.296], [-10.423, 5.027, 12.629], [-13.247, 0.849, 12.628], [-4.27, 0.843, 12.601], [-8.305, 1.735, 12.668], [-11.132, -2.456, 12.691], [-5.454, 5.904, 12.671], [-10.984, 2.531, 13.436], [-1.988, 2.526, 13.43], [-4.833, -1.649, 13.434], [-8.911, -1.263, 13.543], [-3.215, 7.093, 13.559], [-6.077, 2.911, 13.522], [-8.857, 3.698, 14.402], [-11.67, -0.483, 14.385], [-2.702, -0.477, 14.375], [-12.832, 4.577, 14.453], [-3.828, 4.594, 14.419], [-6.667, 0.41, 14.389], [-10.836, 4.388, 14.512], [-1.843, 4.368, 14.508], [-4.684, 0.2, 14.485], [-7.775, 2.133, 14.638], [-10.617, -2.057, 14.667], [-4.967, 6.277, 14.648], [-14.136, 3.316, 15.083], [-5.125, 3.312, 15.022], [-7.982, -0.806, 15.033], [-10.967, 1.253, 15.022], [-2.048, 1.27, 15.039], [-8.16, 5.438, 15.041], [-8.997, 0.988, 15.345], [-11.867, -3.146, 15.448], [-6.191, 5.171, 15.356], [-6.832, -2.246, 15.42], [-12.971, 1.877, 15.441], [-4.004, 1.904, 15.331], [-9.53, -1.518, 16.04], [-3.893, 6.862, 16.036], [-6.676, 2.663, 16.007], [-14.22, 8.145, 18.238], [-12.553, 6.058, 17.908], [-11.132, 4.028, 18.395], [-12.941, 10.352, 18.183], [-16.751, 7.46, 18.32], [-15.372, 5.422, 17.778], [-13.743, 3.667, 18.579], [-15.781, 10.043, 17.61], [-19.399, 7.025, 18.466], [-17.919, 5.005, 18.324], [-16.476, 2.995, 17.904], [-18.2, 9.475, 18.575], [-22.071, 6.613, 17.981], [-20.567, 4.616, 18.458], [-19.153, 2.584, 18.225], [-17.551, 0.678, 18.502], [-23.129, 4.199, 18.494], [-21.725, 2.18, 17.664], [-20.292, 0.232, 18.458], [-15.433, 8.363, 20.8], [-14.042, 6.339, 20.071], [-12.484, 4.499, 20.833], [-14.322, 10.807, 20.677], [-18.081, 7.986, 20.799], [-16.619, 5.986, 20.763], [-15.143, 4.027, 20.816], [-13.594, 2.051, 20.783], [-20.801, 7.52, 20.808], [-19.273, 5.555, 20.779], [-17.774, 3.579, 20.698], [-16.294, 1.612, 20.833], [-23.462, 7.079, 20.768], [-21.961, 5.117, 20.784], [-20.488, 3.124, 20.75], [-18.972, 1.183, 20.736], [-12.836, 8.832, 20.66], [-11.359, 6.854, 20.803], [-21.644, 0.738, 20.742], [-14.14, 7.856, 23.143], [-12.646, 5.88, 23.143], [-11.153, 3.903, 23.143], [-12.972, 10.272, 23.143], [-16.8, 7.417, 23.143], [-15.307, 5.44, 23.143], [-13.814, 3.464, 23.143], [-15.633, 9.832, 23.143], [-19.461, 6.978, 23.143], [-17.968, 5.001, 23.143], [-16.475, 3.025, 23.143], [-18.294, 9.393, 23.143], [-22.122, 6.538, 23.143], [-20.629, 4.562, 23.143], [-19.136, 2.585, 23.143], [-17.642, 0.609, 23.143], [-23.29, 4.123, 23.143], [-21.796, 2.146, 23.143], [-20.303, 0.17, 23.143], [-15.524, 8.368, 25.514], [-14.031, 6.392, 25.514], [-12.538, 4.415, 25.514], [-14.357, 10.784, 25.514], [-18.185, 7.929, 25.514], [-16.692, 5.953, 25.514], [-15.198, 3.976, 25.514], [-13.705, 2.0, 25.514], [-20.846, 7.49, 25.514], [-19.353, 5.514, 25.514], [-17.859, 3.537, 25.514], [-16.366, 1.561, 25.514], [-23.507, 7.051, 25.514], [-22.014, 5.074, 25.514], [-20.52, 3.098, 25.514], [-19.027, 1.121, 25.514], [-12.863, 8.808, 25.514], [-11.37, 6.831, 25.514], [-21.688, 0.682, 25.514]]}, "structure_relaxed_by_DFT": {"cell_angstrom": [[-3.312, 8.345, 0.0], [-11.811, -4.172, 0.0], [0.0, 0.0, 31.014]], "elements": ["O", "O", "O", "O", "O", "O", "O", "O", "O", "Mg", "Mg", "Mg", "Ti", "Ti", "Ti", "Ti", "Ti", "Ti", "Mg", "Mg", "Mg", "O", "O", "O", "O", "O", "O", "O", "O", "O", "O", "O", "O", "O", "O", "O", "O", "O", "O", "Mg", "Mg", "Mg", "Ti", "Ti", "Ti", "Ti", "Ti", "Ti", "Mg", "Mg", "Mg", "O", "O", "O", "O", "O", "O", "O", "O", "O", "O", "O", "O", "O", "O", "O", "O", "O", "O", "Mg", "Mg", "Mg", "Ti", "Ti", "Ti", "Ti", "Ti", "Ti", "Mg", "Mg", "Mg", "O", "O", "O", "O", "O", "O", "O", "O", "O", "O", "O", "O", "O", "O", "O", "O", "O", "O", "Mg", "Mg", "Mg", "Ti", "Ti", "Ti", "Ti", "Ti", "Ti", "Mg", "Mg", "Mg", "O", "O", "O", "O", "O", "O", "O", "O", "O", "Zn", "Zn", "Zn", "Zn", "Zn", "Zn", "Zn", "Zn", "Zn", "Zn", "Zn", "Zn", "Zn", "Zn", "Zn", "Zn", "Zn", "Zn", "Zn", "Zn", "Zn", "Zn", "Zn", "Zn", "Zn", "Zn", "Zn", "Zn", "Zn", "Zn", "Zn", "Zn", "Zn", "Zn", "Zn", "Zn", "Zn", "Zn", "Zn", "Zn", "Zn", "Zn", "Zn", "Zn", "Zn", "Zn", "Zn", "Zn", "Zn", "Zn", "Zn", "Zn", "Zn", "Zn", "Zn", "Zn", "Zn", "Zn", "Zn", "Zn", "Zn", "Zn", "Zn", "Zn", "Zn", "Zn", "Zn", "Zn", "Zn", "Zn", "Zn", "Zn", "Zn", "Zn", "Zn", "Zn"], "positions_angstrom": [[-9.912, 2.451, 5.5], [-12.745, -1.721, 5.5], [-7.08, 6.624, 5.5], [-12.608, 3.218, 6.184], [-3.63, 3.218, 6.184], [-6.463, -0.955, 6.184], [-7.519, 4.124, 6.15], [-10.352, -0.049, 6.15], [-1.374, -0.049, 6.15], [-14.564, 3.898, 6.618], [-5.586, 3.898, 6.618], [-8.418, -0.275, 6.618], [-11.406, 1.843, 6.478], [-2.428, 1.843, 6.478], [-8.574, 6.015, 6.478], [-8.815, 3.041, 6.797], [-11.648, -1.131, 6.797], [-5.982, 7.214, 6.797], [-11.886, 4.89, 7.056], [-2.908, 4.89, 7.056], [-5.741, 0.718, 7.056], [-9.894, 4.713, 7.119], [-12.727, 0.54, 7.119], [-3.748, 0.54, 7.119], [-10.54, -2.712, 7.176], [-4.874, 5.633, 7.176], [-7.707, 1.461, 7.176], [-10.497, 2.239, 8.0], [-1.518, 2.239, 8.0], [-7.664, 6.412, 8.0], [-8.418, -1.578, 8.139], [-2.752, 6.767, 8.139], [-5.585, 2.595, 8.139], [-8.263, 3.43, 8.873], [-11.096, -0.743, 8.873], [-2.118, -0.743, 8.873], [-12.288, 4.28, 8.94], [-3.309, 4.28, 8.94], [-6.142, 0.107, 8.94], [-10.276, 3.95, 9.203], [-13.109, -0.222, 9.203], [-4.131, -0.222, 9.203], [-10.104, -2.263, 9.178], [-4.438, 6.082, 9.178], [-7.271, 1.909, 9.178], [-13.548, 3.1, 9.631], [-4.57, 3.1, 9.631], [-7.402, -1.072, 9.631], [-10.489, 1.04, 9.638], [-1.51, 1.04, 9.638], [-7.656, 5.212, 9.638], [-11.334, -3.472, 9.895], [-5.668, 4.873, 9.895], [-8.5, 0.7, 9.895], [-9.699, 5.748, 9.95], [-12.532, 1.576, 9.95], [-3.553, 1.576, 9.95], [-9.06, -1.806, 10.678], [-3.394, 6.539, 10.678], [-6.227, 2.367, 10.678], [-10.335, 2.782, 10.856], [-1.357, 2.782, 10.856], [-4.19, -1.39, 10.856], [-13.003, 3.563, 11.585], [-4.024, 3.564, 11.588], [-6.858, -0.608, 11.584], [-8.066, 4.454, 11.629], [-10.896, 0.278, 11.626], [-1.914, 0.276, 11.627], [-15.05, 4.105, 11.89], [-6.076, 4.113, 11.887], [-8.905, -0.059, 11.882], [-11.987, 2.04, 11.919], [-3.006, 2.043, 11.92], [-9.15, 6.218, 11.924], [-9.309, 3.263, 12.344], [-12.131, -0.921, 12.344], [-3.154, -0.913, 12.345], [-9.094, -2.988, 12.316], [-3.426, 5.356, 12.321], [-6.259, 1.186, 12.313], [-10.413, 5.033, 12.623], [-13.242, 0.853, 12.614], [-4.264, 0.847, 12.6], [-8.297, 1.737, 12.627], [-11.124, -2.452, 12.635], [-5.454, 5.903, 12.638], [-10.972, 2.526, 13.416], [-1.985, 2.52, 13.416], [-4.826, -1.654, 13.424], [-8.905, -1.26, 13.513], [-3.216, 7.082, 13.532], [-6.072, 2.914, 13.511], [-8.844, 3.696, 14.358], [-11.664, -0.488, 14.338], [-2.691, -0.482, 14.344], [-12.811, 4.572, 14.368], [-3.823, 4.594, 14.359], [-6.662, 0.412, 14.335], [-10.821, 4.39, 14.538], [-1.839, 4.371, 14.522], [-4.68, 0.206, 14.518], [-7.754, 2.12, 14.621], [-10.604, -2.08, 14.637], [-4.937, 6.274, 14.641], [-14.116, 3.325, 15.05], [-5.117, 3.32, 15.023], [-7.988, -0.807, 15.019], [-10.961, 1.238, 15.001], [-2.019, 1.252, 15.04], [-8.142, 5.421, 15.047], [-8.995, 0.978, 15.311], [-11.848, -3.187, 15.345], [-6.172, 5.164, 15.34], [-6.814, -2.232, 15.384], [-12.948, 1.894, 15.375], [-3.986, 1.923, 15.294], [-9.517, -1.552, 15.994], [-3.869, 6.851, 16.012], [-6.68, 2.647, 15.979], [-14.197, 7.999, 18.216], [-12.613, 5.994, 17.948], [-11.114, 3.999, 18.154], [-12.988, 10.308, 18.085], [-16.776, 7.476, 18.112], [-15.286, 5.493, 18.16], [-13.701, 3.582, 18.376], [-15.734, 9.935, 17.602], [-19.403, 7.05, 18.257], [-17.926, 5.04, 18.224], [-16.447, 3.077, 17.928], [-18.224, 9.46, 18.311], [-22.096, 6.614, 18.009], [-20.578, 4.618, 18.218], [-19.13, 2.625, 18.11], [-17.584, 0.681, 18.231], [-23.171, 4.187, 18.296], [-21.767, 2.188, 17.578], [-20.309, 0.254, 18.265], [-15.498, 8.469, 20.556], [-13.968, 6.498, 20.492], [-12.463, 4.527, 20.566], [-14.328, 10.868, 20.492], [-18.127, 8.023, 20.571], [-16.641, 6.049, 20.556], [-15.177, 4.067, 20.508], [-13.641, 2.106, 20.587], [-20.82, 7.565, 20.564], [-19.302, 5.6, 20.546], [-17.83, 3.616, 20.576], [-16.327, 1.657, 20.522], [-23.479, 7.126, 20.518], [-21.967, 5.16, 20.541], [-20.504, 3.164, 20.51], [-18.994, 1.212, 20.541], [-12.845, 8.89, 20.494], [-11.337, 6.909, 20.557], [-21.65, 0.777, 20.542], [-14.123, 7.933, 22.894], [-12.629, 5.957, 22.894], [-11.136, 3.98, 22.894], [-12.955, 10.349, 22.894], [-16.784, 7.494, 22.894], [-15.29, 5.517, 22.894], [-13.797, 3.541, 22.894], [-15.616, 9.91, 22.894], [-19.444, 7.055, 22.894], [-17.951, 5.078, 22.894], [-16.458, 3.102, 22.894], [-18.277, 9.47, 22.894], [-22.105, 6.616, 22.894], [-20.612, 4.639, 22.894], [-19.119, 2.663, 22.894], [-17.625, 0.686, 22.894], [-23.273, 4.2, 22.894], [-21.78, 2.223, 22.894], [-20.286, 0.247, 22.894], [-15.507, 8.446, 25.264], [-14.014, 6.469, 25.264], [-12.521, 4.493, 25.264], [-14.34, 10.861, 25.264], [-18.168, 8.006, 25.264], [-16.675, 6.03, 25.264], [-15.182, 4.053, 25.264], [-13.688, 2.077, 25.264], [-20.829, 7.567, 25.264], [-19.336, 5.591, 25.264], [-17.842, 3.614, 25.264], [-16.349, 1.638, 25.264], [-23.49, 7.128, 25.264], [-21.997, 5.151, 25.264], [-20.503, 3.175, 25.264], [-19.01, 1.199, 25.264], [-12.846, 8.885, 25.264], [-11.353, 6.908, 25.264], [-21.671, 0.759, 25.264]]}, "run_times": ["search of a film's placings with PET-MAD (196 atoms): 153 s on 16 vCPUs (Intel Xeon).", "r²SCAN+rVV10 relaxation of a slab, 5 runs (76 to 196 atoms): 82 to 1,263 s each on 16 vCPUs (AMD EPYC).", "r²SCAN+rVV10 levels of a slab (196 atoms): 196 s on 16 vCPUs (AMD EPYC)."]}